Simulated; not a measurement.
{"formula": "Li2ZnMn3O8", "space_group": "P2_13", "property": "band gap", "method": {"name": "HSE06, without phonons or spin–orbit coupling", "program": "dft", "known_error": "In our tests on 44 magnetic insulators of 3d metals, HSE06 missed the measured gap, mostly an edge of absorption, by 0.7 eV on average, and was usually too wide."}, "notes": ["The least direct gap is taken within one spin.", "HSE06's band edges were sought on its k-mesh, at points where the ground state's bands lie at or near their edges, and where its own levels pointed to a narrower gap. So a place that symmetry doesn't fix is usually taken from those bands, and is only rough.", "Excitations within a partly filled d shell can absorb light far below this gap.", "Coordinates of k are in the reciprocal axes of the conventional cell.", "The remaining notes are on the crystal's structure and ground state.", "r²SCAN+U can choose the wrong magnetic order, or give one to a crystal that really has none."], "structure": {"cell": {"a": 8.162}, "sites": [["Li", "4a", 0.0037, 0.0037, 0.0037], ["Li", "4a", 0.6253, 0.6253, 0.6253], ["Zn", "4a", 0.2456, 0.2456, 0.2456], ["Mn", "12b", 0.125, 0.1287, 0.6267], ["O", "4a", 0.3853, 0.3853, 0.3853], ["O", "4a", 0.8647, 0.8647, 0.8647], ["O", "12b", 0.1006, 0.1274, 0.3914], ["O", "12b", 0.1215, 0.1499, 0.8559]], "relaxed_in": "r²SCAN+U (U = 1.7 eV on Mn)", "starting_structure": "a calculated one from the Materials Project"}, "values": {"band_gap_eV": 3.48, "gap_type": "indirect", "valence_top_at": "M", "conduction_bottom_at": "near k = (0.07, 0, 0)", "least_direct_gap_eV": 3.62, "least_direct_gap_at": "near k = (0.07, 0, 0)", "sizes_of_the_largest_moments_within_atomic_spheres_μB": {"Mn": 2.59}}, "measured": ["Measured on LiZn0.5Mn1.5O4 (alloy, spinel): ordered moment 1.98 μB (powder, for Mn, 1.5 K, neutron diffraction)."], "ground_state": {"method": "r²SCAN+U", "program": "dft", "energy_above_hull_meV_per_atom": 0, "band_gap_eV": 2.22, "magnetic_order": "ferromagnetic"}, "notes_on_the_results": {"notes": ["Both edges belong to the majority spin.", "The remaining notes are on the crystal's structure and ground state.", "The gap depends on the magnetic order: on the k-points of the final runs in r²SCAN+U, an order with opposed spins at +5.4 meV per Mn has a gap about 0.4 eV wider than the given order's."]}, "run_times": {"this_property": ["HSE06 single point with band energies (56 atoms, 3×3×3 k-mesh, bands at 5 k-points, spin-polarised): 2.4 min on 32 vCPUs (AMD EPYC)."]}}